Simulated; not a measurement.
{"formula": "NiV2(NH3)2O6", "space_group": "Pnma", "property": "relaxed structure and formation energy", "method": {"name": "r²SCAN+U (U = 2.4 eV on Ni and 1 eV on V)", "program": "dft", "known_error": "On oxides and halides with a U in our tests, it missed measured formation enthalpies by 0.03 eV per atom and volumes by 1% on average. Its competing phases and elements may have used any of our builds. Put on one zero, their energies agreed within 0.13 meV per atom in nine of ten, but about one magnetic run in fifty ended in another state."}, "notes": ["The hull is built from a list of measured and predicted phases of these elements, in the same method. Most of those were relaxed by a learned potential and then loosely by DFT, which in a few left the potential's cell as it was.", "The energies of the metals with a U, and of O₂, F₂ and Cl₂, each have a shift that is fitted to measured formation enthalpies.", "The formation energy leaves out zero-point energy, which matters with so much hydrogen, and in our tests those of compounds rich in N–H bonds lay 0.06 to 0.19 eV per atom below their measured enthalpies.", "A label such as O1 counts that element's sites, in the structure's order.", "Our list of phases has no other structure of this formula, so none was compared.", "In our tests on oxides of divalent Mn or Ni, the gap in r²SCAN with a U was mostly too narrow, by up to 1.8 eV.", "r²SCAN+U can choose the wrong magnetic order, or give one to a crystal that really has none."], "caution": "Some of these results are doubtful; see the notes after them.", "structure": {"cell": {"a": 5.616, "b": 11.029, "c": 12.021}, "sites": [["Ni", "4c", 0.0091, 0.25, 0.0377], ["V", "8d", 0.1826, 0.5295, 0.1637], ["O", "8d", 0.0612, 0.0641, 0.7468], ["O", "8d", 0.1704, 0.6164, 0.053], ["O", "8d", 0.1796, 0.1157, 0.13], ["N", "4c", 0.2319, 0.25, 0.3506], ["N", "4c", 0.2814, 0.25, 0.9227], ["H", "4c", 0.0661, 0.25, 0.3844], ["H", "4c", 0.4521, 0.25, 0.9507], ["H", "8d", 0.2332, 0.6766, 0.3721], ["H", "8d", 0.237, 0.1778, 0.2981]], "relaxed_in": "r²SCAN+U (U = 2.4 eV on Ni and 1 eV on V)", "before_relaxation": {"source": "a calculated one from the Materials Project", "space_group": "Pnma", "cell": {"a": 5.654, "b": 11.14, "c": 12.298}, "sites": [["Ni", "4c", 0.0212, 0.25, 0.0394], ["V", "8d", 0.1911, 0.5321, 0.1672], ["O", "8d", 0.0209, 0.0667, 0.7262], ["O", "8d", 0.1421, 0.6193, 0.059], ["O", "8d", 0.1743, 0.1148, 0.1354], ["N", "4c", 0.2272, 0.25, 0.3569], ["N", "4c", 0.3069, 0.25, 0.9304], ["H", "4c", 0.0641, 0.25, 0.3923], ["H", "4c", 0.4792, 0.25, 0.9555], ["H", "8d", 0.2062, 0.6768, 0.3807], ["H", "8d", 0.2289, 0.1779, 0.3055]]}}, "values": {"formation_energy_eV_per_atom": -1.323, "energy_above_hull_meV_per_atom": 22, "band_gap_eV": 2.03, "gap_is_direct": true, "least_direct_gap_eV": 2.03, "density_g_per_cm3": 2.59, "volume_Å3_per_atom": 10.95, "magnetic_order": "ferromagnetic", "kind_of_order_is_decided_in_this_method": false, "net_moment_μB_per_formula_unit": 2.0, "dimensions_of_bonding": 3, "is_polar": false, "nearest_neighbours_Å": {"N–H": 1.02, "V–O": 1.64, "Ni–N": 2.06}, "neighbours": {"Ni": "2 N at 2.06 Å and 4 O (2 at 2.08 and 2 at 2.09 Å) [NiN₂O₄ octahedron]", "V": "4 O at 1.64 to 1.79 Å [VO₄ tetrahedron, angles 104 to 111°]", "O1": "2 V at 1.78 and 1.79 Å (155° apart)", "O2 and O3": "1 V at 1.64 to 1.65 Å and 1 Ni at 2.08 to 2.09 Å (V–O–Ni 146 to 149°)", "N1 and N2": "3 H at 1.02 Å and 1 Ni at 2.06 Å", "H1 and H2": "1 N at 1.02 Å, facing 2 O at 2.58 to 2.63 Å (N–H···O 137 to 140°)", "H3": "1 N at 1.02 Å, facing 1 O at 2.27 Å (N–H···O 151°)", "H4": "1 N at 1.02 Å, facing 1 O at 2.16 Å (N–H···O 146°)"}, "shortest_distances_of_other_pairs_Å": {"V–V": 3.49, "Ni–V": 3.57}, "lowest_mixture_of_other_formulas": [{"formula": "VO(OH)", "space_group": "Pnma", "share_of_atoms": 0.282, "formation_energy_eV_per_atom": -2.012, "structure_is_from": "the Materials Project"}, {"formula": "Ni5V2O8(OH)4", "space_group": "C2/m", "share_of_atoms": 0.271, "formation_energy_eV_per_atom": -1.607, "structure_is_by_analogy": true}, {"formula": "NH3", "space_group": "P2_13", "share_of_atoms": 0.22, "formation_energy_eV_per_atom": -0.34, "structure_is_from": "the Materials Project"}, {"formula": "V(OH)3", "space_group": "R-3", "share_of_atoms": 0.165, "formation_energy_eV_per_atom": -1.63, "structure_is_by_analogy": true}, {"formula": "N2", "share_of_atoms": 0.063}], "energy_above_that_mixture_meV_per_atom": 22}, "notes_on_the_results": {"notes": ["DFT reaches this structure both by itself and after a learned potential has taken the relaxation's first steps. No distortion of lower symmetry was looked for, except any that an order of spins or orbitals brings, so the crystal may be unstable against one.", "Through its 4 O and 2 N, Ni shares corners with 4 V. Through its 4 O, V shares corners with 2 Ni and 2 V (V–O–V 155°).", "The formation energy is relative to Ni's fitted energy, V's fitted energy, O₂'s fitted energy, N₂ molecules and H₂ molecules.", "The relaxed crystal is itself among the listed phases, one from the Materials Project, and the Materials Project or the COD lists a sample in its space group.", "The magnetic order is undecided, since the lowest states are too close to rank with confidence.", "The gap depends on the order: in r²SCAN+U and on the same k-points, another state, with opposed spins and no net moment, has a gap that is 0.05 eV wider.", "Occupations of the d shells' natural orbitals, out of 1 for each spin, with U = 2.4 eV on Ni and 1 eV on V: Ni, majority 1.00 × 2, 0.99 × 2, 0.98 and minority 0.99 × 3, 0.17, 0.11; V, majority 0.38, 0.36, 0.32, 0.30, 0.28 and minority 0.37, 0.35, 0.31, 0.30, 0.27.", "The band gap is direct, at Γ. Both edges of the gap belong to the majority spin. The valence bands are as high at a point near k = (0, 0, 0.33), to within 0.01 eV. Here k is in the reciprocal axes of the conventional cell."]}, "run_times": {"relaxation_and_ground_state": ["The learned potential PET-OMat, first guess at the structure, which DFT may not use (68 atoms): 25 s on 4 vCPUs (AMD EPYC).", "r²SCAN+U single point, 20 runs (spin-polarised): from 16 s (68 atoms, 12 k-points, light settings) to 2.6 min (136 atoms, 36 k-points) on 16 vCPUs (AMD EPYC), summing to 13 min.", "r²SCAN+U single point (68 atoms, 12 k-points, light settings): 23 s on 4 vCPUs (AMD EPYC).", "r²SCAN+U relaxation, 2 runs (68 atoms, spin-polarised): 44 s (8 k-points, 7 steps) and 61 s (12 k-points, 9 steps) on 16 vCPUs (AMD EPYC).", "r²SCAN+U single point with band energies, 3 runs (68 atoms, 72 k-points, spin-polarised): from 50 s (bands at 7 k-points) to 75 s (bands at 37 k-points) on 16 vCPUs (AMD EPYC), summing to 3.0 min.", "Together these used 4.6 vCPU-hours."]}}